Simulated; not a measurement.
{"formula": "YPSe", "space_group": "P2_1/m", "property": "relaxed structure and formation energy", "method": {"name": "r²SCAN", "program": "dft", "known_error": "On compounds other than oxides and halides in our tests, it missed measured formation enthalpies by 0.06 eV per atom and volumes by 1.6% on average. Its competing phases and elements may have used any of our builds. Put on one zero, their energies agreed within 0.13 meV per atom in nine of ten, but about one magnetic run in fifty ended in another state."}, "notes": ["A learned potential took the relaxation's first steps, and DFT finished it. No distortion of lower symmetry was looked for, except any that an order of spins or orbitals brings, so the crystal may be unstable against one.", "The hull is built from a list of measured and predicted phases of these elements, in the same method. Most of those were relaxed by a learned potential and then loosely by DFT, which in a few left the potential's cell as it was.", "In our tests the cohesive energies of 22 transition metals missed by 0.4 eV per atom on average, and a compound carries its elements' errors in proportion.", "The states at the Fermi level are averaged over about 0.1 eV.", "The formation energy is relative to hcp Y (ferromagnetic in r²SCAN, unlike the real metal; the moments lower that metal by about 40 meV per Y atom), black P (measured enthalpies usually start from red P or else from white P, which lies higher) and trigonal Se."], "structure": {"cell": {"a": 3.895, "b": 3.772, "c": 8.714, "beta": 91.55}, "sites": [["Y", "2e", 0.2325, 0.25, 0.2696], ["P", "2e", 0.6826, 0.25, 0.0072], ["Se", "2e", 0.2572, 0.25, 0.6262]], "relaxed_in": "r²SCAN", "before_relaxation": {"source": "a calculated one from the Alexandria database", "space_group": "P2_1/m", "cell": {"a": 3.895, "b": 3.775, "c": 8.756, "beta": 91.57}, "sites": [["Y", "2e", 0.2323, 0.25, 0.268], ["P", "2e", 0.684, 0.25, 0.0071], ["Se", "2e", 0.2576, 0.25, 0.6248]]}}, "values": {"formation_energy_eV_per_atom": -1.626, "energy_above_hull_meV_per_atom": 29, "cohesive_energy_eV_per_atom": 4.97, "band_gap_eV": 0.0, "states_at_fermi_level_per_eV_per_atom": 0.03, "unenhanced_sommerfeld_coefficient_mJ_per_K2_per_mol_of_atoms": 0.06, "density_g_per_cm3": 5.16, "volume_Å3_per_atom": 21.33, "magnetic_order": "none", "dimensions_of_bonding": 3, "is_polar": false, "nearest_neighbours_Å": {"P–P": 2.36, "Y–Se": 2.85}, "neighbours": {"Y": "5 Se (2 at 2.85, 2 at 2.87 and 1 at 3.11 Å) and 4 P (1 at 2.92 and 3 at 3.09 Å)", "P": "2 P at 2.36 Å (106° apart) and 4 Y (1 at 2.92 and 3 at 3.09 Å)", "Se": "5 Y (2 at 2.85, 2 at 2.87 and 1 at 3.11 Å)"}, "shortest_distances_of_other_pairs_Å": {"Y–Y": 3.77}, "lowest_mixture_of_other_formulas": [{"formula": "Y2Se3", "space_group": "Fddd", "share_of_atoms": 0.556, "formation_energy_eV_per_atom": -2.198, "structure_is_from": "the Materials Project"}, {"formula": "YP5", "space_group": "P2_1/m", "share_of_atoms": 0.333, "formation_energy_eV_per_atom": -0.655, "structure_is_from": "the Materials Project"}, {"formula": "YP", "space_group": "Fm-3m", "share_of_atoms": 0.111, "formation_energy_eV_per_atom": -1.872, "structure_is_from": "the Materials Project"}], "energy_above_that_mixture_meV_per_atom": 22}, "notes_on_the_results": {"notes": ["Through its 4 P and 5 Se, Y shares faces with 4 Y, edges with 8 Y, and corners with 4 Y.", "The crystal lies 29 meV per atom above another structure of this formula, one built by analogy with a form of YPS, in space group Pnma. That structure has a formation energy of −1.655 eV per atom and 21.7 Å³ per atom, and is listed with 24 atoms in its primitive cell. On its own mesh of k-points, that structure's gap is 0.7 eV in r²SCAN (a full calculation, which looks between those k-points, may find it up to 1 eV narrower, or closed).", "No lower state came from starting with parallel spins.", "It has no gap, as the valence and conduction bands overlap, by at least 0.40 eV."]}, "run_times": {"relaxation_and_ground_state": ["The learned potential PET-MAD, first guess at the structure, which DFT may not use (6 atoms): 12 s on 4 vCPUs (AMD EPYC).", "r²SCAN single point, 6 runs (6 atoms): from 9 s (72 k-points, spin-polarised) to 26 s (648 k-points) on 4 vCPUs (AMD EPYC), summing to 82 s.", "r²SCAN relaxation (6 atoms, 144 k-points, 6 steps): 18 s on 4 vCPUs (AMD EPYC).", "r²SCAN single point with band energies, 2 runs (6 atoms, 360 k-points): 10 s (bands at 468 k-points) and 17 s (bands at 1,602 k-points) on 16 vCPUs (AMD EPYC).", "r²SCAN single point with band energies, 2 runs (6 atoms, 360 k-points): 8 s (bands at 23 k-points) and 14 s (bands at 30 k-points) on 4 vCPUs (AMD EPYC).", "Together these used 16 vCPU-minutes."]}}